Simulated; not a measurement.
{"formula": "UTi3S8", "space_group": "C2/m", "property": "plasma frequency and Fermi velocity", "method": {"name": "r²SCAN+rVV10", "program": "The DFT code and BoltzTraP2 26.3.1", "known_error": "In our tests on 28 metals, its plasma frequencies missed the measured ones by 13% in the median and were mostly too high, most of all in the magnets Fe and FeSn, at 1.7 and 2.6 times the measured."}, "notes": ["BoltzTraP2 interpolated the bands from 1550 irreducible k-points. The sums over the Fermi surface are at 300 K, without spin–orbit coupling. The plasma frequency is Drude's, unscreened. All electrons are taken to have one mean free path λ, which isn't calculated. Correlations that make electrons heavier are left out.", "In reality an actinide's 5f bands are much changed by spin–orbit coupling and by correlation, which are left out, so these figures are only a rough guide wherever those bands reach the Fermi level.", "These are the figures of the magnetic order that is given, and can change much with that order.", "The remaining notes are on the crystal's structure and ground state.", "A partly filled 5f shell has several states in r²SCAN, and a calculation can end in one that is up to 0.1 eV per atom above the lowest, with another gap and another ranking of the magnetic orders.", "The ground state's moments on uranium are the spins alone, without the orbital moments that spin–orbit coupling brings. The real moments on uranium, and their order, may be quite different, or they may vanish.", "r²SCAN puts the filled 5f levels of uranium too high and the empty ones too low, which can close a gap, and then makes its magnetic order unreliable.", "r²SCAN+rVV10 can give a metal moments that are too large, or that the real one lacks, and can choose the wrong order."], "caution": "The crystal's structure or ground state is in some doubt; see the notes after the results.", "structure": {"cell": {"a": 12.334, "b": 7.173, "c": 7.179, "beta": 125.2}, "sites": [["U", "2a", 0, 0, 0], ["Ti", "2b", 0, 0.5, 0], ["Ti", "4e", 0.25, 0.25, 0], ["S", "4i", 0.2582, 0, 0.2393], ["S", "4i", 0.2555, 0, 0.768], ["S", "8j", 0.0078, 0.2678, 0.761]], "relaxed_in": "r²SCAN+rVV10", "starting_structure": "a calculated one from the Alexandria database"}, "values": {"plasma_frequency_eV": 0.86, "rms_fermi_velocity_1e5_m_per_s": 1.23, "resistivity_times_mean_free_path_1e-16_ohm_m2": 97.2, "lowest_plasma_frequency_eV": 0.53, "highest_plasma_frequency_eV": 1.03, "resistivity_times_mean_free_path_along_best_axis_1e-16_ohm_m2": 74.3, "resistivity_times_mean_free_path_along_worst_axis_1e-16_ohm_m2": 188, "spin_polarisation_of_current_percent": 96}, "ground_state": {"method": "r²SCAN+rVV10", "program": "dft", "energy_above_hull_meV_per_atom": 73, "magnetic_order": "ferromagnetic", "kind_of_order_is_decided_in_this_method": false}, "notes_on_the_results": {"notes": ["The plasma frequency is 1.03 eV at 4° from a, 0.93 along b and 0.53 at 4° from the normal to the ab plane, with a root mean square of 0.86.", "The resistivity times λ is 74.3 × 10⁻¹⁶ Ω m² at 5° from a, 82.8 along b and 188 at 5° from the normal to the ab plane, with a harmonic mean of 97.2.", "The mean plasma frequency is 0.85 eV for the majority spin and 0.12 eV for the minority spin, which add in squares. In these sums the two spins have 0.40 and 0.01 states per eV and atom, with root-mean-square velocities of 1.23 and 1.32 × 10⁵ m/s. With one relaxation time, the current's spin polarisation is 96%, in favour of the majority spin.", "The remaining notes are on the crystal's structure and ground state.", "The crystal's structure is within 0.1 Å of space group R-3m.", "The magnetic order is undecided, since the lowest states are too close to rank with confidence.", "Spin–orbit coupling takes the ground state's density of states at the Fermi level from 0.39 to 0.54 per eV per atom. So large a change may come from a sharp peak, and is then unreliable."]}, "run_times": {"this_property": ["r²SCAN+rVV10 single point with band energies, 9 runs (12 atoms, 384 k-points, spin-polarised): from 75 s (bands at 88 k-points) to 3.1 min (bands at 517 k-points) on 16 vCPUs (Intel Xeon), summing to 21 min.", "BoltzTraP2, band interpolation and Boltzmann transport, 4 runs (12 atoms, 9 bands): from 4 s (595 irreducible k-points) to 11 s (1,550 irreducible k-points) on 4 vCPUs (Intel Xeon), summing to 25 s.", "Together these used 5.5 vCPU-hours."]}}